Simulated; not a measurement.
{"formula": "NiCuSn2", "space_group": "P2_1/m", "property": "Mössbauer parameters", "of": {"nucleus": "119Sn"}, "method": {"name": "r²SCAN", "program": "dft", "known_error": "In our tests its isomer shifts missed 27 measured ones by 0.12 mm/s on average, and its splittings were typically a quarter off, and too large for tin(II)."}, "notes": ["The parameters are for atoms at rest. Velocities are for the γ ray of 23.87 keV. The splitting has the sign of eQVzz, for the excited level's tabulated quadrupole moment Q of −132 mb (Stone, IAEA, INDC(NDS)-0833, 2021). A site's number counts its element's sites in the structure's order.", "The isomer shift is against CaSnO₃ or SnO₂, from the density at the nucleus by a straight line that is fitted to the measured shifts of 27 sites. How well it ranks similar crystals hasn't been tested.", "Spin–orbit coupling is left out, which can move the gradients at and beside Sn. In our tests it moved some heavy elements' by next to nothing, and Bi's in Bi₂Se₃ by over half.", "The remaining notes are on the crystal's structure and ground state.", "r²SCAN puts grey tin, the reference for Sn, about 0.1 eV per atom too far below white tin, the metal (against the real difference in Mehl et al., arXiv:2010.07168). So a metal's formation energy can be about 0.1 eV too high for each Sn atom, as our fit to measured intermetallics also finds, with a wide scatter. That changes its energy above the hull only where elemental Sn is a competing phase."], "caution": "The crystal's structure or ground state is in some doubt; see the notes after the results.", "structure": {"cell": {"a": 5.087, "b": 4.014, "c": 7.147, "beta": 110.87}, "sites": [["Ni", "2e", 0.1437, 0.25, 0.2928], ["Cu", "2e", 0.1726, 0.25, 0.7843], ["Sn", "2e", 0.7045, 0.25, 0.4341], ["Sn", "2e", 0.7338, 0.25, 0.9242]], "relaxed_in": "r²SCAN", "starting_structure": "a calculated one from the Alexandria database"}, "values": {"sites": {"Sn1": {"isomer_shift_mm_per_s": 2.02, "quadrupole_splitting_mm_per_s": -0.28, "Vzz_1e21_V_per_m2": 3.33, "asymmetry": 0.32, "Vzz_axis": "at 80° to its shortest bond (to Ni)"}, "Sn2": {"isomer_shift_mm_per_s": 2.09, "quadrupole_splitting_mm_per_s": 0.26, "Vzz_1e21_V_per_m2": -3.18, "asymmetry": 0.03, "Vzz_axis": "at 15° to its shortest bond (to Cu)"}}, "mean_isomer_shift_mm_per_s": 2.05}, "ground_state": {"method": "r²SCAN", "program": "dft", "energy_above_hull_meV_per_atom": 106, "magnetic_order": "none"}, "notes_on_the_results": {"notes": ["By Löwdin's projections, Sn1's valence shell holds 1.56 s and 2.77 p electrons, of which the p orbital along the axis of Vzz holds 0.90 electrons, and the two across it 0.94 each on average; Sn2's valence shell holds 1.58 s and 2.77 p electrons, of which the p orbital along the axis of Vzz holds 0.94 electrons, and the two across it 0.92 each on average. These counts move charge from anions to cations, so they compare only between sites with like neighbours, and to about 0.03 electron. In our tests an imbalance of under 0.2 electron followed the gradient poorly. In a few test crystals an s electron was worth about +3.6 mm/s of shift, and a p electron −0.4.", "The remaining notes are on the crystal's structure and ground state.", "Another structure of this formula, one built by analogy with a form of NiAuSn₂, in space group P-3m1, lies 95 meV per atom below the crystal."]}, "run_times": {"this_property": ["r²SCAN single point with electric field gradients, 2 runs (8 atoms): 45 s (1,350 k-points) and 63 s (2,808 k-points) on 16 vCPUs (Intel Xeon).", "r²SCAN single point (8 atoms, 648 k-points): 34 s on 16 vCPUs (Intel Xeon).", "Together these used 38 vCPU-minutes."]}}